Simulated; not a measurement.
{"formula": "Ti4Sb2N", "space_group": "Pbam", "property": "electric field gradients and quadrupole couplings", "method": {"name": "r²SCAN", "program": "dft", "known_error": "In our tests on 74 crystals, none a known magnet or with a U, 83 quadrupole couplings lay typically 10% from the measured ones, but small ones can be far off, and in four salts with nearly degenerate d orbitals Fe's Mössbauer splittings were mostly 1.6 to 3 times too large."}, "notes": ["The gradients are for atoms at rest. Vzz is the tensor's principal value of largest size. A coupling is the size of eQVzz/h, for the isotope's tabulated quadrupole moment Q (Stone, IAEA, INDC(NDS)-0833, 2021). A site's number counts its element's sites in the structure's order.", "Spin–orbit coupling is left out, which can move the gradients at and beside Sb. In our tests it moved some heavy elements' by next to nothing, and Bi's in Bi₂Se₃ by over half.", "The gradients are those of the magnetic state, whose order, uneven filling of the orbitals or slight distortion can give a site a gradient or an asymmetry that the structure's symmetry forbids. Where it makes a site's atoms differ, the largest is given. An NQR line leaves out the hyperfine field of that order, which would split it."], "caution": "Some of these results are doubtful; see the notes after them.", "structure": {"cell": {"a": 6.931, "b": 10.047, "c": 3.394}, "sites": [["Ti", "4g", 0.1692, 0.0657, 0], ["Ti", "4h", 0.1257, 0.8194, 0.5], ["Sb", "4g", 0.0635, 0.3489, 0], ["N", "2b", 0, 0, 0.5]], "relaxed_in": "r²SCAN", "starting_structure": "a calculated one from the Alexandria database"}, "values": {"sites": {"Ti1": {"Vzz_1e21_V_per_m2": 1.07, "asymmetry": 0.7, "isotope": "49Ti", "quadrupole_coupling_size_MHz": 6.4, "highest_NQR_line_MHz": 1.3}, "Ti2": {"Vzz_1e21_V_per_m2": -4.39, "asymmetry": 0.32, "isotope": "49Ti", "quadrupole_coupling_size_MHz": 26.2, "highest_NQR_line_MHz": 5.57}, "Sb": {"Vzz_1e21_V_per_m2": -11.5, "asymmetry": 0.83, "Vzz_axis": "at 50° to its shortest bond (to Ti)", "isotope": "121Sb", "quadrupole_coupling_size_MHz": 151, "highest_NQR_line_MHz": 41.1}, "N": {"Vzz_1e21_V_per_m2": -2.1, "asymmetry": 0.33, "isotope": "14N", "quadrupole_coupling_size_MHz": 1.04, "highest_NQR_line_MHz": 0.864}}}, "ground_state": {"method": "r²SCAN", "program": "dft", "energy_above_hull_meV_per_atom": 80, "magnetic_order": "antiferromagnetic", "kind_of_order_is_decided_in_this_method": false}, "notes_on_the_results": {"notes": ["By Löwdin's projections, Sb's p orbital along the axis of Vzz holds 1.33 electrons, and the two across it 1.21 each on average. These counts move charge from anions to cations, so they compare only between sites with like neighbours, and to about 0.03 electron. In our tests an imbalance of under 0.2 electron followed the gradient poorly.", "At Ti1, Ti2 and N, a coarser mesh of k-points may change the gradient by up to a quarter, or by 0.04 × 10²¹ V/m² where it is small.", "Where the asymmetry is near 1, Vzz's sign and axis say little.", "The remaining notes are on the crystal's structure and ground state.", "The magnetic order is undecided, since the lowest states are too close to rank with confidence. DFT often gives a metal weak moments that the real one lacks, so this one's may not be real."]}, "run_times": {"this_property": ["r²SCAN single point with electric field gradients, 2 runs (14 atoms, spin-polarised): 44 s (384 k-points) and 80 s (784 k-points) on 16 vCPUs (AMD EPYC).", "r²SCAN single point (14 atoms, 384 k-points, spin-polarised): 1.9 min on 16 vCPUs (Intel Xeon).", "Together these used 63 vCPU-minutes."]}}